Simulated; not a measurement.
{"formula": "Tl2BaCaI6", "space_group": "R3", "property": "Bader charges", "method": {"name": "r²SCAN+rVV10, with Bader's analysis of the density", "program": "our DFT code", "known_error": "In our tests on over 100 crystals, our DFT code's and VASP's mean charges of an element differed by 0.01 e in the median, and by about 0.3 e at most, in perchlorates, where our DFT code's match a calculation with all the electrons."}, "notes": ["A Bader charge is not an oxidation state: in a salt it's usually smaller, and in an alloy it also counts how the atoms share the space.", "Our own script averages the atoms' charges, and gives any maximum of the density on a bond between two like atoms of a non-metal or metalloid to those atoms.", "The values leave out spin–orbit coupling.", "The remaining notes are on the crystal's structure and ground state.", "Without spin–orbit coupling, the gap in r²SCAN+rVV10 of a halide of Tl or Pb is typically about 10% too narrow.", "With spin–orbit coupling a gap in r²SCAN+rVV10 is usually too narrow, so it needn't be nearer the real one than the gap without."], "structure": {"cell": {"a": 8.607, "c": 21.768}, "sites": [["Tl", "3a", 0, 0, 0], ["Tl", "3a", 0, 0, 0.492], ["Ba", "3a", 0, 0, 0.2023], ["Ca", "3a", 0, 0, 0.6971], ["I", "9b", 0.004, 0.3832, 0.4382], ["I", "9b", 0.0554, 0.682, 0.274]], "relaxed_in": "r²SCAN+rVV10", "starting_structure": "a calculated one from the Alexandria database"}, "values": {"mean_charges_e": {"Tl": 0.61, "Ba": 1.51, "Ca": 1.53, "I": -0.71}, "mean_basin_volumes_Å3": {"Tl": 34.7, "Ba": 29.6, "Ca": 14.8, "I": 55.8}}, "ground_state": {"method": "r²SCAN+rVV10", "program": "our DFT code", "energy_above_hull_meV_per_atom": 73, "magnetic_order": "none"}, "notes_on_the_results": {"notes": ["The basins leave out 4% of the cell, where the density is under 0.001 electrons per bohr³."]}, "run_times": {"this_property": ["Our DFT code, r²SCAN+rVV10 single point with Bader charges (10 atoms, 98 k-points): 82 s on 4 vCPUs (Intel Xeon)."]}}